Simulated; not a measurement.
{"property": "hyperfine couplings of a paramagnetic defect, as ESR and ENDOR would see them", "host": "polar orthorhombic HfO₂", "formula": "HfO2", "defect": "Sr on a site of Hf next to Ti on a site of Hf", "symbol": "Sr_Hf–Ti_Hf", "charge": -1, "spin_S": "1/2", "method": "Every coupling is calculated by DFT, and not measured, in the plane-wave PAW program VASP 6.6.1 (a patched build), with the tensors as in Szász, Hornos, Marsman and Gali (Phys. Rev. B 88, 075202). Each is under its method's name: the screened hybrid HSE06; DD-PBE0, an unscreened hybrid with a share of 1/ε∞ = 0.212 of exact exchange (with ε∞ from r²SCAN in our DFT code); the meta-GGA r²SCAN; or the GGA PBEsol. With less exact exchange a trapped carrier tends to spread further. The cell has 144 sites, on r²SCAN's lattice from our DFT code, with the Γ point alone, a cutoff of 400 eV and the PAW files Hf_sv, O, Sr_sv_GW and Ti_sv. The starting structure and the spin came from an earlier search over sites, shapes and spins, in r²SCAN and HSE06 in our DFT code. HSE06 relaxed it at that spin, aiming at forces under 0.05 eV/Å. Each method was then made self-consistent at that one structure and spin, from HSE06's orbitals. The contact term includes VASP's perturbative term for the core's polarisation at O and Ti, which VASP finds with a GGA's potential in every method. It leaves out the frozen core's polarisation at Hf and Sr. No quadrupole coupling is given for Hf, as the field gradient there depends too much on the PAW file or on spin–orbit coupling. The calculation is scalar-relativistic, with no spin–orbit coupling, and so has no g shift and no orbital term. It has no vibrations either. Nuclear spins, moments and abundances are from EasySpin's table, after Stone (IAEA INDC(NDS)-0658 and 0650).", "lab_check": "For nuclei other than transition-metal guests' own, the method passed its check against 73 measured couplings of 45 centres: HSE06's median error in a coupling's size was 7%, with 65 within 30%. DD-PBE0's was 7%, r²SCAN's 10% and PBEsol's 19%. HSE06's median error in 16 measured quadrupole couplings' sizes was 8%, and 58 of 71 centres had the point group of their source's model. Signs weren't checked, and many of the measured values were read from abstracts or from others' tables. Another 8 measured centres have no finished calculation.", "known_error": "In tests in HSE06 on a few centres, the largest coupling of the atom with the most spin changed by up to 7% in a cell twice as large (5 centres, in SiC, AlN, Si₃N₄ and HfO₂), by up to 3% with a higher cutoff and finer grids (9 centres), and by under 1% when relaxed further (10). In the first two of those tests, weaker couplings changed by up to 11% and 6%. All of those were at the Γ point. For five more centres in smaller cells of InGaZnO₄, In₂O₃ and ZnO, three of them at a mean-value point, the higher cutoff and finer grids changed none by over 4%. In narrower gaps the spin reaches further, and the errors are larger: for Se⁺ in Si, in PBEsol, 512 sites on a mesh changed the nearest Si's coupling by about 20%, and a weaker one by over a factor of two. Each PAW file was tested on a few small radicals or free ions, against all-electron X2C in PySCF in the same functional, with the coupling's operator by our own code. Each isotope below has VASP's error in a for the worst test with s-like spin, and for the worst with pure p or d spin, whose a comes from polarisation alone, where there was such a test. Those errors are percentages of the all-electron HSE06 value, and a positive one lies on the side away from zero. With p or d spin, much of r²SCAN's and PBEsol's difference from HSE06 in a is this error in the core's treatment, so b and the atoms' spins compare the functionals more fairly. The field gradients weren't tested in that way. Quadrupole couplings of B, Zn, Ga, Ge and In may be somewhat off. Searching 61 defects again, with three times the random moves, found a lower state at 7 of their 183 stable charges (4%).", "definitions": "Couplings are for H = S·A·I, with the state's whole spin S, and include the sign of the isotope's magnetic moment. The isotropic part a is the contact term. The axial part b is half of the dipolar principal value of largest size, so an axial tensor has a + 2b along its axis and a − b across it. At g = 2, 28.0 MHz splits a line by 1 mT. Vzz is the electric field gradient's principal value of largest size, and η is |Vxx − Vyy|/|Vzz|. In the methods other than HSE06, b and Vzz are from the principal values whose axes lie nearest to HSE06's. An atom's spin is the net spin, in electrons, of all the space that is nearer to it than to any other atom, so a vacancy's is shared among its neighbours. The parts by angular momentum are those within its PAW sphere, which misses much of a diffuse orbital and can take in some of a neighbour's. Places are in Å from the defect's middle. They and the axes are in the Cartesian frame of the primitive cell below. A small v is a vacancy.", "notes": ["In the search this charge was never the lowest, at any Fermi level in the gap, so it would be seen only out of equilibrium, as after light or irradiation.", "In the search for starts this host's cell held electrons even around isovalent Zr, so a weakly held electron may be partly the host's own."], "structure_in_HSE06": {"in_words": "One Sr lies on a 7-fold site of Hf, with 8 O at 2.32 to 3.03 Å. One Ti lies on a 7-fold site of Hf, with 7 O at 1.77 to 2.68 Å. Those two atoms are 3.74 Å apart.", "atoms_as_element_x_y_z_spin": ["Sr -1.42 -1.22 -0.02 0.02", "Ti 1.42 1.22 0.02 0.00", "O 0.59 -0.08 -0.86 0.00", "O 1.83 0.31 1.69 0.00", "O 3.10 0.37 -0.69 0.00", "O 2.26 2.61 -1.27 0.00", "O -0.05 2.25 1.12 0.00", "O 2.55 2.68 1.24 0.00", "O -2.29 0.78 -0.83 0.59", "O -2.87 -2.45 1.31 0.00", "O -0.75 -0.34 2.12 0.00", "O -0.15 -2.79 -1.38 0.00", "O -0.06 -2.78 1.31 0.01", "O -3.04 -2.47 -1.40 0.00", "O -0.43 2.46 -1.46 0.00", "O -2.99 2.68 -1.27 0.36"]}, "spin_on_all_atoms_by_element": {"HSE06": {"Hf": -0.02, "O": 1.0, "Sr": 0.02, "Ti": 0.0}, "DD-PBE0": {"Hf": -0.02, "O": 1.0, "Sr": 0.02, "Ti": 0.0}, "r²SCAN": {"Hf": -0.02, "O": 1.0, "Sr": 0.02, "Ti": 0.0}, "PBEsol": {"Hf": -0.01, "O": 0.99, "Sr": 0.02, "Ti": 0.0}}, "isotopes": {"⁸⁷Sr": {"I": "9/2", "γ/2π_MHz/T": -1.851, "Q_barn": 0.305, "natural_abundance_percent": 7.0, "tests_on_radicals": {"with s-like spin": {"all_electron_a_in_HSE06_MHz": -405, "VASP's_error_percent": {"HSE06": -2, "r²SCAN": 24, "PBEsol": -1}}, "VASP's_error_in_b_in_HSE06_percent": 8}}, "⁴⁷Ti": {"I": "5/2", "γ/2π_MHz/T": -2.404, "Q_barn": 0.302, "natural_abundance_percent": 7.44, "tests_on_radicals": {"with pure d spin": {"all_electron_a_in_HSE06_MHz": 54.8, "VASP's_error_percent": {"HSE06": 21, "r²SCAN": -7}}, "with s-like spin": {"all_electron_a_in_HSE06_MHz": -40.1, "VASP's_error_percent": {"HSE06": -18, "r²SCAN": 28, "PBEsol": -20}}, "VASP's_error_in_b_in_HSE06_percent": 6}}, "¹⁷O": {"I": "5/2", "γ/2π_MHz/T": -5.774, "Q_barn": -0.0256, "natural_abundance_percent": 0.038, "tests_on_radicals": {"with s-like spin": {"all_electron_a_in_HSE06_MHz": -275, "VASP's_error_percent": {"HSE06": 3, "r²SCAN": 15, "PBEsol": 6}}, "with pure p spin": {"all_electron_a_in_HSE06_MHz": -58.8, "VASP's_error_percent": {"HSE06": 5, "r²SCAN": 69, "PBEsol": 19}}, "VASP's_error_in_b_in_HSE06_percent": 2}}, "¹⁷⁷Hf": {"I": "7/2", "γ/2π_MHz/T": 1.728, "Q_barn": 3.37, "natural_abundance_percent": 18.6, "tests_on_radicals": {"with pure d spin": "none", "with s-like spin": {"all_electron_a_in_HSE06_MHz": 511, "VASP's_error_percent": {"HSE06": 10, "r²SCAN": 10, "PBEsol": 12}}, "VASP's_error_in_b_in_HSE06_percent": -7}}}, "about_the_shells": "No symmetry was imposed on the runs. The approximate point group has those of the crystal's operations that keep the nearby atoms within 0.07 Å (0.2 Å in a flexible network, if its bonds match), and the main spins and their couplings within 15%, in HSE06 or on a mesh if one was run. Spins and tensors are averaged over it, since the supercell and its k-point often have less symmetry than the defect. Where they split like nuclei by more than that, the group found is too low. A shell is the nuclei of one element that lie about as far from the defect's middle and whose principal values match within about 5% of the largest, by symmetry or by chance. Its values are their mean, and its place, neighbours and axis are those of one of them. Only the defect's own atoms, those with the most spin and the most strongly coupled are given, and none that lies nearly as close to the defect's image in the next cell. The values are for one frozen structure, whose spin can be gathered on fewer atoms than ESR finds. A real centre that hops or tunnels between like distortions shows their average, and one on another of the host's sites may differ.", "approximate_point_group": "C1", "shells": [{"nucleus": "⁸⁷Sr", "count": 1, "role": "the defect's own", "place_Å": "-1.42 -1.22 -0.02", "from_the_nearest_atom_with_the_most_spin_Å": 2.32, "neighbours": "8 O at 2.32 to 3.03 Å", "spin_on_each_atom": {"HSE06": 0.022, "DD-PBE0": 0.022, "r²SCAN": 0.021, "PBEsol": 0.021}, "spin_in_its_sphere_in_HSE06": {"s": 0.008, "p": 0.013, "d": 0.013, "f": 0.003}, "isotropic_a_MHz": {"HSE06": -19.7, "DD-PBE0": -19.3, "r²SCAN": -24.9, "PBEsol": -14.7}, "axial_b_MHz": {"HSE06": -7.04, "DD-PBE0": -7.04, "r²SCAN": -7.13, "PBEsol": -7.03}, "principal_values_in_HSE06_MHz": [-33.8, -12.7, -12.6], "axis_of_b_in_HSE06": "-0.42 0.82 -0.39", "quadrupole_coupling_eQVzz/h_MHz": {"HSE06": 36.4, "DD-PBE0": 35.9, "r²SCAN": 34.8, "PBEsol": 32.2}, "η_in_HSE06": 0.98}, {"nucleus": "⁴⁷Ti", "count": 1, "role": "the defect's own", "place_Å": "1.42 1.22 0.02", "from_the_nearest_atom_with_the_most_spin_Å": 3.83, "neighbours": "7 O at 1.77 to 2.68 Å", "spin_on_each_atom": {"HSE06": 0.0, "DD-PBE0": 0.0, "r²SCAN": 0.0, "PBEsol": 0.0}, "isotropic_a_MHz": {"HSE06": 0.01, "DD-PBE0": 0.01, "r²SCAN": 0.03, "PBEsol": 0.03}, "core's_part_of_a_in_HSE06_MHz": -0.01, "axial_b_MHz": {"HSE06": -0.05, "DD-PBE0": -0.05, "r²SCAN": -0.05, "PBEsol": -0.04}, "principal_values_in_HSE06_MHz": [-0.1, 0.07, 0.06], "axis_of_b_in_HSE06": "0.97 0.08 0.22", "quadrupole_coupling_eQVzz/h_MHz": {"HSE06": -38.3, "DD-PBE0": -38.5, "r²SCAN": -38.2, "PBEsol": -39.3}, "η_in_HSE06": 0.68}, {"nucleus": "¹⁷O", "count": 1, "role": "the one with the most spin in HSE06", "place_Å": "-2.29 0.78 -0.83", "neighbours": "1 O at 2.08 Å, 2 Hf at 2.08 Å and 1 Sr at 2.32 Å", "spin_on_each_atom": {"HSE06": 0.593, "DD-PBE0": 0.583, "r²SCAN": 0.556, "PBEsol": 0.494}, "spin_in_its_sphere_in_HSE06": {"s": 0.011, "p": 0.508}, "isotropic_a_MHz": {"HSE06": -54.7, "DD-PBE0": -51.1, "r²SCAN": -84.1, "PBEsol": -35.2}, "core's_part_of_a_in_HSE06_MHz": 82.4, "axial_b_MHz": {"HSE06": -96.2, "DD-PBE0": -94.6, "r²SCAN": -90.7, "PBEsol": -78.0}, "principal_values_in_HSE06_MHz": [-247, 42.1, 41.0], "axis_of_b_in_HSE06": "-0.22 0.96 -0.18", "quadrupole_coupling_eQVzz/h_MHz": {"HSE06": -9.98, "DD-PBE0": -9.75, "r²SCAN": -8.99, "PBEsol": -7.52}, "η_in_HSE06": 0.41}, {"nucleus": "¹⁷O", "count": 1, "place_Å": "-2.99 2.68 -1.27", "from_the_nearest_atom_with_the_most_spin_Å": 2.08, "neighbours": "1 O at 2.08 Å and 4 Hf at 2.15 to 2.36 Å", "spin_on_each_atom": {"HSE06": 0.357, "DD-PBE0": 0.359, "r²SCAN": 0.353, "PBEsol": 0.343}, "spin_in_its_sphere_in_HSE06": {"s": 0.012, "p": 0.309}, "isotropic_a_MHz": {"HSE06": -76.2, "DD-PBE0": -72.4, "r²SCAN": -88.7, "PBEsol": -53.2}, "core's_part_of_a_in_HSE06_MHz": 50.4, "axial_b_MHz": {"HSE06": -59.1, "DD-PBE0": -59.3, "r²SCAN": -58.4, "PBEsol": -54.7}, "principal_values_in_HSE06_MHz": [-194, -17.2, -16.9], "axis_of_b_in_HSE06": "-0.39 0.92 -0.08", "quadrupole_coupling_eQVzz/h_MHz": {"HSE06": -5.64, "DD-PBE0": -5.67, "r²SCAN": -5.48, "PBEsol": -5.12}, "η_in_HSE06": 0.19}, {"nucleus": "¹⁷⁷Hf", "count": 1, "place_Å": "-4.36 3.69 -2.59", "from_the_nearest_atom_with_the_most_spin_Å": 3.99, "neighbours": "7 O at 2.03 to 2.27 Å", "spin_on_each_atom": {"HSE06": 0.009, "DD-PBE0": 0.009, "r²SCAN": 0.008, "PBEsol": 0.009}, "spin_in_its_sphere_in_HSE06": {"p": 0.002, "d": 0.005}, "isotropic_a_MHz": {"HSE06": 18.2, "DD-PBE0": 18.1, "r²SCAN": 15.6, "PBEsol": 11.7}, "axial_b_MHz": {"HSE06": 4.85, "DD-PBE0": 4.96, "r²SCAN": 5.02, "PBEsol": 5.42}, "principal_values_in_HSE06_MHz": [27.9, 13.4, 13.2], "axis_of_b_in_HSE06": "0.76 -0.28 0.58"}, {"nucleus": "¹⁷⁷Hf", "count": 1, "place_Å": "-4.10 1.34 0.02", "from_the_nearest_atom_with_the_most_spin_Å": 2.08, "neighbours": "7 O at 2.02 to 2.26 Å", "spin_on_each_atom": {"HSE06": -0.014, "DD-PBE0": -0.013, "r²SCAN": -0.013, "PBEsol": -0.01}, "spin_in_its_sphere_in_HSE06": {"s": -0.001, "p": -0.001, "d": -0.014}, "isotropic_a_MHz": {"HSE06": -25.3, "DD-PBE0": -24.2, "r²SCAN": -22.6, "PBEsol": -18.2}, "axial_b_MHz": {"HSE06": 0.76, "DD-PBE0": 0.77, "r²SCAN": 0.76, "PBEsol": 0.85}, "principal_values_in_HSE06_MHz": [-26.8, -25.3, -23.8]}, {"nucleus": "¹⁷⁷Hf", "count": 1, "place_Å": "-1.65 1.38 -2.72", "from_the_nearest_atom_with_the_most_spin_Å": 2.08, "neighbours": "7 O at 2.02 to 2.36 Å", "spin_on_each_atom": {"HSE06": -0.012, "DD-PBE0": -0.011, "r²SCAN": -0.011, "PBEsol": -0.007}, "spin_in_its_sphere_in_HSE06": {"s": -0.001, "p": -0.001, "d": -0.012}, "isotropic_a_MHz": {"HSE06": -23.9, "DD-PBE0": -22.8, "r²SCAN": -20.6, "PBEsol": -15.9}, "axial_b_MHz": {"HSE06": -0.94, "DD-PBE0": -0.91, "r²SCAN": -0.82, "PBEsol": -0.67}, "principal_values_in_HSE06_MHz": [-25.8, -23.3, -22.7], "axis_of_b_in_HSE06": "0.74 -0.42 -0.53"}, {"nucleus": "¹⁷⁷Hf", "count": 1, "place_Å": "-1.33 3.63 -0.04", "from_the_nearest_atom_with_the_most_spin_Å": 3.11, "neighbours": "7 O at 2.04 to 2.27 Å", "spin_on_each_atom": {"HSE06": -0.004, "DD-PBE0": -0.004, "r²SCAN": -0.004, "PBEsol": -0.004}, "spin_in_its_sphere_in_HSE06": {"d": -0.003}, "isotropic_a_MHz": {"HSE06": -5.38, "DD-PBE0": -5.29, "r²SCAN": -5.75, "PBEsol": -5.44}, "axial_b_MHz": {"HSE06": -0.24, "DD-PBE0": -0.23, "r²SCAN": -0.27, "PBEsol": -0.22}, "principal_values_in_HSE06_MHz": [-5.86, -5.18, -5.1], "axis_of_b_in_HSE06": "0.71 0.24 0.66"}], "agreement_between_methods": {"about": "Each is against HSE06. The overlap is 1 − Σ|s − s′|/Σ(|s| + |s′|) over all atoms, and is 1 where their spins are the same. The counts and the mean are over the shells above that have a principal value of 5 MHz or more in HSE06, and the mean is of the changes' sizes, in the principal value whose axis lies nearest to that of HSE06's largest. DD-PBE0 has nearly HSE06's share of exact exchange in this host, so their agreement is little test.", "DD-PBE0": {"overlap_of_the_atoms'_spins": 0.99, "shells_with_the_same_sign_of_a": "7 of 7", "same_strongest_shell": true, "mean_change_in_the_largest_principal_value_percent": 2}, "r²SCAN": {"overlap_of_the_atoms'_spins": 0.96, "shells_with_the_same_sign_of_a": "7 of 7", "same_strongest_shell": true, "mean_change_in_the_largest_principal_value_percent": 10}, "PBEsol": {"overlap_of_the_atoms'_spins": 0.89, "shells_with_the_same_sign_of_a": "7 of 7", "same_strongest_shell": true, "mean_change_in_the_largest_principal_value_percent": 19}}, "host_crystal": {"space_group": "Pca2_1", "primitive_cell_Å": ["0.0000 5.0301 0.0000", "0.0000 0.0000 5.0588", "5.2461 0.0000 0.0000"], "supercell_matrix": [[-2, 1, -1], [1, -2, -1], [-1, -2, 1]], "nearest_image_Å": 12.4}, "run_times": ["a rough start in PBEsol or PBEsol+U, an HSE06 relaxation, and the couplings in HSE06 and then in the three other methods, in VASP (144 atoms): 9,817 s on 16 vCPUs (AMD EPYC)."]}